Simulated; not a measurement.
{"formula": "Ti6VSb", "space_group": "Amm2", "property": "relaxed structure and formation energy", "method": {"name": "r²SCAN", "program": "dft", "known_error": "On magnetic metals in our tests, it missed measured formation enthalpies by 0.08 eV per atom and volumes by 2% on average. Its competing phases and elements may have used any of our builds. Put on one zero, their energies agreed within 0.13 meV per atom in nine of ten, but about one magnetic run in fifty ended in another state."}, "notes": ["A learned potential took the relaxation's first steps, and DFT finished it. No distortion of lower symmetry was looked for, except any that an order of spins or orbitals brings, so the crystal may be unstable against one.", "The values with spin–orbit coupling rest on a further run, with no atom moved and the spins started along c. All the others leave it out.", "The hull is built from a list of measured and predicted phases of these elements, in the same method. Most of those were relaxed by a learned potential and then loosely by DFT, which in a few left the potential's cell as it was.", "In our tests the cohesive energies of 22 transition metals missed by 0.4 eV per atom on average, and a compound carries its elements' errors in proportion.", "The states at the Fermi level are averaged over about 0.1 eV.", "A label such as Ti1 counts that element's sites, in the structure's order.", "The formation energy is relative to ω-Ti (lower in r²SCAN than its usual form), bcc V and rhombohedral Sb.", "Our list of phases has no other structure of this formula, so none was compared.", "r²SCAN can give a metal moments that are too large, or that the real one lacks, and can choose the wrong order."], "structure": {"cell": {"a": 4.666, "b": 6.264, "c": 9.597}, "sites": [["Ti", "2a", 0, 0, 0], ["Ti", "2b", 0.5, 0, 0.2636], ["Ti", "4d", 0, 0.2503, 0.2399], ["Ti", "4e", 0.5, 0.2251, 0.5259], ["V", "2a", 0, 0, 0.4722], ["Sb", "2b", 0.5, 0, 0.7906]], "relaxed_in": "r²SCAN", "before_relaxation": {"source": "a calculated one from the Alexandria database", "space_group": "Amm2", "cell": {"a": 4.59, "b": 6.221, "c": 9.613}, "sites": [["Ti", "2a", 0, 0, 0], ["Ti", "2b", 0.5, 0, 0.2623], ["Ti", "4d", 0, 0.2486, 0.2357], ["Ti", "4e", 0.5, 0.2209, 0.528], ["V", "2a", 0, 0, 0.4622], ["Sb", "2b", 0.5, 0, 0.7939]]}}, "values": {"formation_energy_eV_per_atom": -0.172, "energy_above_hull_meV_per_atom": 53, "cohesive_energy_eV_per_atom": 4.59, "band_gap_eV": 0.0, "states_at_fermi_level_per_eV_per_atom": 0.83, "unenhanced_sommerfeld_coefficient_mJ_per_K2_per_mol_of_atoms": 1.96, "density_g_per_cm3": 5.45, "volume_Å3_per_atom": 17.53, "magnetic_order": "antiferromagnetic", "kind_of_order_is_decided_in_this_method": true, "net_moment_μB_per_formula_unit": 0.0, "formation_energy_with_spin_orbit_eV_per_atom": -0.171, "band_gap_with_spin_orbit_eV": 0.0, "states_at_fermi_level_with_spin_orbit_per_eV_per_atom": 0.83, "dimensions_of_bonding": 3, "is_polar": true, "nearest_neighbours_Å": {"Ti–V": 2.73, "Ti–Ti": 2.79, "Ti–Sb": 2.84}, "neighbours": {"Ti1": "10 Ti (8 at 2.79 to 2.95 and 2 at 3.44 Å), 2 Sb at 3.08 Å and 2 V at 3.14 Å", "Ti2": "10 Ti (8 at 2.82 to 2.89 and 2 at 3.44 Å), 2 V at 3.07 Å and 2 Sb at 3.14 Å", "Ti3": "2 V at 2.73 and 3.01 Å, 8 Ti at 2.79 to 3.14 Å and 2 Sb at 2.85 Å", "Ti4": "2 V at 2.77 Å, 8 Ti at 2.82 to 3.44 Å and 2 Sb at 2.84 and 2.91 Å", "V": "12 Ti at 2.73 to 3.14 Å [distorted anticuboctahedron]", "Sb": "12 Ti at 2.84 to 3.14 Å [distorted anticuboctahedron]"}, "shortest_distances_of_other_pairs_Å": {"V–Sb": 3.84}, "lowest_mixture_of_other_formulas": [{"formula": "Ti3Sb", "space_group": "Pm-3n", "share_of_atoms": 0.5, "formation_energy_eV_per_atom": -0.444, "structure_is_from": "the Materials Project"}, {"formula": "Ti", "share_of_atoms": 0.312}, {"formula": "TiV2", "space_group": "I4/mmm", "share_of_atoms": 0.188, "formation_energy_eV_per_atom": -0.016, "structure_is_from": "Alexandria"}], "energy_above_that_mixture_meV_per_atom": 53}, "notes_on_the_results": {"notes": ["Against the structure on which the magnetic orders were first compared, the lowest one's relaxation shifts atoms by up to 0.08 Å."]}, "run_times": {"relaxation_and_ground_state": ["The learned potential PET-OMat, first guess at the structure, which DFT may not use (8 atoms): 8 s on 4 vCPUs (AMD EPYC).", "r²SCAN single point (8 atoms, 72 k-points, spin-polarised): 3.2 min on 4 vCPUs (AMD EPYC).", "r²SCAN relaxation, 3 runs (spin-polarised): from 22 s (8 atoms, 256 k-points, 6 steps) to 54 s (16 atoms, 144 k-points, 9 steps) on 16 vCPUs (AMD EPYC), summing to 1.8 min.", "r²SCAN single point, 10 runs (8 atoms, light settings): from 14 s (240 k-points) to 37 s (240 k-points, spin-polarised) on 4 vCPUs (AMD EPYC), summing to 4.3 min.", "r²SCAN single point, 15 runs (spin-polarised): from 13 s (16 atoms, 120 k-points, light settings) to 43 s (16 atoms, 126 k-points, light settings) on 16 vCPUs (AMD EPYC), summing to 6.3 min.", "r²SCAN single point with band energies (16 atoms, 336 k-points, bands at 162 k-points, spin-polarised): 93 s on 16 vCPUs (AMD EPYC).", "r²SCAN single point with density of states (16 atoms, 105 k-points, 840-point k-mesh for the density of states, spin-polarised): 46 s on 16 vCPUs (AMD EPYC).", "r²SCAN+SOC single point with density of states (16 atoms, 105 k-points, 840-point k-mesh for the density of states): 2.3 min on 16 vCPUs (AMD EPYC).", "Together these used 3.9 vCPU-hours."]}}